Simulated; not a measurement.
{"material": "amorphous SiO₂/largely crystalline HfO₂ with an oxide layer of 50% Ag and 50% Mg", "family": "dipole layers between amorphous silica and largely crystalline hafnia", "design": {"dopant": "Mg", "codopant": "Ag", "share": 50}, "added_cations_1e14_per_cm2": {"Ag": 3.63, "Mg": 3.63}, "method": "Learned potentials made this structure. NEP89 quenched the two films, and PET-MAD relaxed them, and then, with every mass set to 25 u, melted the middle of the stack at 5000 K, held it at 3200 K for 4.5 ps, cooled it to 1400 K in 9 ps and then to 100 K, and relaxed it. r²SCAN at 500 eV (PAW, Γ point, dipole correction) then relaxed it for up to 12 steps, towards 0.12 eV/Å. Atoms tagged 0 stayed where the potentials put them, and those tagged 2 moved as one body. The undoped stacks' and crystalline oxides' values were calculated beforehand in the DFT code, with the same PAW files. A threshold shift is the vacuum step of a blank, which is the same stack with a layer of HfO₂, less this stack's.", "check_against_measurements": "This method missed its check: for six elements, differences between mean shifts were 0.32 V off, where 0.25 was allowed and predicting no change gives 0.44. That supports a large change's direction, and not its size. The other quantities are unchecked. No measured shift was compared for Ag.", "limits": "There is no silicon channel, gate metal or fixed charge, and the layer was put at the interface by hand. The potentials have no explicit long-range electrostatics. PET-MAD's energies favour large dipoles more than r²SCAN's do, so it probably exaggerates differences between layers. The slab's free faces can set its gap. The melt's height is fixed by an assumed volume for each oxide, which the added thickness mostly repeats.", "note": "This is one small glass. Its step scatters from glass to glass by 0.6 to 1.2 V, depending on the layer, so only the mean of many is a prediction. A state's shares are as the DFT code divides it among the atoms, and another division would give other shares.", "zero_of_the_shifts": "The blank only adds HfO₂ to HfO₂, which should shift nothing, yet its vacuum step lies 0.26 ± 0.05 V from that of the stack with no layer, for an unknown cause. So the zero of these shifts is unsure by about that much, and those from the blank were mostly more negative than the measured ones.", "threshold_shift_of_all_cells_V": {"mean": -0.776, "standard_error": 0.081, "cells": 123, "mean_from_the_stack_with_no_layer": -0.506}, "r2SCAN": {"vacuum_step_hafnia_less_silica_eV": -0.057, "slab_gap_eV": 2.574, "highest_filled_state_shares": {"Si": 0.0, "O": 0.67, "Hf": 0.02, "Ag": 0.29, "Mg": 0.01}, "lowest_empty_state_shares": {"Si": 0.03, "O": 0.41, "Hf": 0.05, "Ag": 0.5, "Mg": 0.02}, "threshold_shift_V": -0.564, "largest_force_left_eV_per_angstrom": 0.286, "dopants": {"Ag": {"effective_coordination_number": 2.86, "oxygen_bond_angstrom": 2.317, "share_of_its_oxygens_on_Si": 0.5, "share_of_its_oxygens_on_Hf": 0.5}, "Mg": {"effective_coordination_number": 4.11, "oxygen_bond_angstrom": 2.023, "share_of_its_oxygens_on_Si": 0.53, "share_of_its_oxygens_on_Hf": 0.6}}, "Si_O_Si_bridges": 44, "oxygens_on_one_Si": 8, "O_O_bonds": 0}, "structure_from_the_learned_potentials": {"cell_angstrom": [10.5, 10.5, 29.0], "elements": "Si O O Si Si O O O O Si O O O Si O Si O Si O O O O Si O Si Si Si Si O O Si O O O Si Si Si Si O O O O Si O O O Si O O O O O O O O Si O O O O O O O O O Si O Si O Si O Si O O O Hf O O Hf O Hf Hf Hf O O Hf Hf O Hf O O O Hf O Hf O O O O O Hf Hf O O Hf O Hf O O O O O O Hf Hf O O Hf O O O O O Hf O Hf O O O Hf O Hf O O O Hf Hf O O Hf O O O O Ag O Mg O Mg Mg Ag Mg O O Ag O Ag O", "tags": "01111010111010101101110001110011001101001000010100111111110111100010000121221121212121122221121111212221221111211112212212112222221221121211212111111111111111", "positions_angstrom": [[6.169, 8.598, 8.831], [1.231, 0.276, 11.557], [10.022, 3.247, 9.877], [10.315, 10.068, 11.155], [9.567, 5.476, 14.531], [3.147, 6.063, 7.072], [3.858, 5.366, 10.793], [7.966, 6.501, 6.329], [5.244, 8.165, 10.107], [8.968, 7.832, 12.847], [7.805, 1.46, 14.814], [3.481, 0.656, 8.492], [8.03, 5.056, 13.964], [1.668, 5.991, 7.762], [7.783, 7.904, 13.93], [1.436, 3.488, 6.463], [3.322, 1.5, 12.438], [2.004, 1.765, 11.52], [7.749, 8.847, 9.023], [1.655, 2.097, 15.321], [5.162, 1.056, 10.524], [2.756, 7.588, 11.356], [9.06, 3.06, 6.809], [9.16, 4.525, 7.453], [2.323, 1.757, 8.68], [0.092, 3.969, 11.225], [7.701, 4.397, 12.481], [2.412, 6.131, 10.683], [2.502, 4.258, 5.45], [5.231, 5.897, 5.672], [8.935, 7.943, 9.738], [0.117, 4.248, 14.698], [0.892, 1.212, 9.201], [1.892, 6.64, 9.242], [4.643, 0.636, 11.992], [1.182, 3.559, 15.8], [6.396, 6.218, 6.816], [4.318, 8.113, 11.457], [6.425, 4.864, 7.753], [9.197, 1.808, 7.842], [9.09, 5.9, 16.005], [5.918, 7.503, 7.672], [6.14, 3.351, 7.176], [2.119, 2.193, 7.127], [5.834, 2.175, 8.246], [2.659, 2.458, 10.14], [3.899, 4.96, 6.1], [5.033, 7.072, 12.462], [10.445, 3.09, 5.868], [4.702, 3.563, 6.427], [4.208, 9.589, 12.07], [5.804, 0.799, 13.088], [1.141, 5.215, 11.171], [2.433, 4.583, 15.989], [6.498, 5.116, 11.681], [6.586, 1.995, 13.879], [9.204, 4.479, 11.876], [9.305, 0.727, 10.514], [7.493, 2.953, 6.294], [4.343, 4.623, 13.268], [8.552, 7.456, 11.279], [10.249, 8.89, 10.022], [0.889, 2.808, 12.072], [9.209, 6.753, 8.66], [0.376, 6.528, 6.842], [5.028, 0.92, 8.91], [9.843, 9.291, 12.593], [9.854, 1.72, 9.325], [5.696, 10.062, 8.41], [9.309, 6.097, 7.212], [1.32, 4.409, 7.823], [4.922, 5.462, 12.09], [7.374, 10.263, 21.732], [7.374, 8.922, 17.927], [2.12, 2.527, 23.498], [5.625, 3.898, 22.022], [7.39, 6.174, 17.842], [0.261, 8.844, 17.964], [3.876, 6.482, 23.125], [2.088, 8.9, 19.844], [2.124, 3.897, 22.025], [5.622, 10.137, 18.074], [9.124, 9.149, 22.025], [5.581, 1.151, 19.434], [5.627, 5.337, 23.549], [7.361, 2.339, 19.401], [0.416, 7.467, 19.439], [7.373, 7.737, 21.541], [0.376, 6.484, 23.125], [0.371, 7.736, 21.541], [9.124, 7.778, 23.498], [5.653, 8.892, 19.9], [2.009, 10.134, 18.116], [5.626, 0.087, 23.548], [2.243, 4.988, 18.162], [3.578, 1.024, 17.728], [9.084, 8.894, 19.935], [9.186, 3.677, 19.619], [2.121, 7.777, 23.5], [0.463, 6.013, 17.948], [2.123, 9.148, 22.026], [7.376, 6.483, 23.124], [3.869, 7.736, 21.542], [0.497, 3.547, 17.371], [0.374, 1.234, 23.123], [0.374, 10.261, 21.735], [0.359, 2.251, 19.323], [5.624, 5.411, 16.052], [2.033, 1.114, 19.646], [9.119, 6.397, 19.598], [0.37, 2.485, 21.539], [5.594, 6.384, 19.582], [2.026, 3.65, 19.752], [9.124, 5.104, 18.025], [7.334, 7.529, 19.428], [9.124, 0.087, 23.548], [3.868, 2.485, 21.539], [5.616, 5.011, 18.033], [0.376, 5.013, 21.735], [2.125, 0.086, 23.549], [3.974, 3.693, 17.964], [5.622, 2.528, 23.494], [2.183, 6.374, 19.721], [3.884, 7.552, 19.452], [2.127, 5.335, 23.55], [3.875, 1.234, 23.123], [9.121, 2.528, 23.494], [3.874, 5.012, 21.735], [5.622, 7.778, 23.497], [9.124, 3.899, 22.023], [5.71, 3.647, 19.88], [7.375, 1.235, 23.121], [3.874, 10.261, 21.735], [7.524, 0.921, 17.842], [3.79, 6.272, 17.784], [5.624, 9.149, 22.024], [3.821, 2.253, 19.367], [7.37, 2.488, 21.538], [7.253, 3.552, 17.707], [9.117, 10.16, 18.372], [9.125, 5.337, 23.548], [0.25, 0.842, 17.813], [7.375, 5.014, 21.733], [3.906, 8.982, 18.016], [9.984, 1.429, 14.973], [7.226, 2.884, 12.689], [4.348, 4.304, 15.11], [5.441, 0.165, 16.138], [6.761, 1.982, 16.404], [3.501, 0.889, 15.757], [3.092, 7.72, 16.094], [7.185, 6.374, 15.47], [10.018, 6.719, 13.533], [9.137, 1.138, 19.772], [6.584, 9.383, 14.886], [2.258, 9.811, 15.98], [0.894, 9.547, 14.375], [5.531, 2.65, 14.952]]}, "structure_after_r2SCAN": {"cell_angstrom": [10.5, 10.5, 29.0], "elements": "Si O O Si Si O O O O Si O O O Si O Si O Si O O O O Si O Si Si Si Si O O Si O O O Si Si Si Si O O O O Si O O O Si O O O O O O O O Si O O O O O O O O O Si O Si O Si O Si O O O Hf O O Hf O Hf Hf Hf O O Hf Hf O Hf O O O Hf O Hf O O O O O Hf Hf O O Hf O Hf O O O O O O Hf Hf O O Hf O O O O O Hf O Hf O O O Hf O Hf O O O Hf Hf O O Hf O O O O Ag O Mg O Mg Mg Ag Mg O O Ag O Ag O", "tags": "01111010111010101101110001110011001101001000010100111111110111100010000121221121212121122221121111212221221111211112212212112222221221121211212111111111111111", "positions_angstrom": [[6.169, 8.598, 8.831], [1.294, 0.306, 11.489], [10.066, 3.255, 9.832], [10.372, 10.109, 11.075], [9.565, 5.659, 14.312], [3.147, 6.063, 7.072], [3.907, 5.466, 10.703], [7.966, 6.501, 6.329], [5.248, 8.19, 10.108], [9.007, 7.983, 12.726], [7.949, 1.908, 14.631], [3.481, 0.656, 8.492], [8.043, 5.155, 13.813], [1.668, 5.991, 7.762], [7.824, 8.112, 13.787], [1.436, 3.488, 6.463], [3.34, 1.558, 12.427], [2.027, 1.812, 11.5], [7.749, 8.847, 9.023], [2.254, 2.957, 15.087], [5.165, 1.094, 10.508], [2.759, 7.649, 11.337], [9.06, 3.06, 6.809], [9.16, 4.525, 7.453], [2.323, 1.757, 8.68], [0.115, 3.999, 11.183], [7.696, 4.521, 12.326], [2.44, 6.176, 10.681], [2.502, 4.258, 5.45], [5.231, 5.897, 5.672], [8.969, 7.988, 9.689], [0.165, 4.484, 14.46], [0.892, 1.212, 9.201], [1.892, 6.64, 9.242], [4.667, 0.701, 11.986], [1.411, 4.224, 15.539], [6.396, 6.218, 6.816], [4.324, 8.168, 11.459], [6.425, 4.864, 7.753], [9.197, 1.808, 7.842], [9.13, 6.213, 15.736], [5.918, 7.503, 7.672], [6.14, 3.351, 7.176], [2.119, 2.193, 7.127], [5.834, 2.175, 8.246], [2.665, 2.499, 10.109], [3.899, 4.96, 6.1], [5.01, 7.139, 12.477], [10.445, 3.09, 5.868], [4.702, 3.563, 6.427], [4.247, 9.65, 12.078], [5.852, 0.935, 13.038], [1.196, 5.217, 11.158], [2.393, 5.504, 15.648], [6.539, 5.317, 11.536], [6.619, 2.194, 13.759], [9.212, 4.551, 11.747], [9.306, 0.743, 10.502], [7.493, 2.953, 6.294], [4.389, 4.627, 13.128], [8.561, 7.549, 11.206], [10.292, 8.939, 9.93], [0.877, 2.817, 12.039], [9.209, 6.753, 8.66], [0.376, 6.528, 6.842], [5.028, 0.92, 8.91], [9.886, 9.405, 12.5], [9.854, 1.72, 9.325], [5.696, 10.062, 8.41], [9.309, 6.097, 7.212], [1.32, 4.409, 7.823], [4.964, 5.542, 12.012], [7.416, 11.139, 21.349], [7.45, 9.751, 17.538], [2.162, 3.403, 23.114], [5.667, 4.775, 21.639], [7.388, 7.019, 17.433], [0.301, 9.657, 17.568], [3.918, 7.358, 22.742], [2.087, 9.736, 19.478], [2.166, 4.773, 21.641], [5.636, 10.957, 17.736], [9.166, 10.025, 21.642], [5.641, 1.986, 19.175], [5.669, 6.213, 23.165], [7.388, 3.111, 19.074], [0.438, 8.307, 19.076], [7.415, 8.613, 21.157], [0.418, 7.36, 22.742], [0.413, 8.612, 21.157], [9.166, 8.654, 23.115], [5.694, 9.766, 19.482], [2.082, 10.903, 17.705], [5.668, 0.963, 23.164], [2.27, 5.815, 17.805], [3.837, 1.73, 17.381], [9.139, 9.76, 19.547], [9.288, 4.518, 19.34], [2.163, 8.653, 23.117], [0.452, 6.777, 17.65], [2.165, 10.024, 21.643], [7.418, 7.36, 22.741], [3.911, 8.612, 21.158], [0.731, 4.221, 17.09], [0.416, 2.11, 22.739], [0.416, 11.137, 21.351], [0.429, 3.077, 18.956], [5.698, 5.794, 15.742], [2.1, 1.942, 19.162], [9.104, 7.266, 19.282], [0.412, 3.361, 21.155], [5.663, 7.237, 19.27], [2.104, 4.487, 19.409], [9.112, 5.903, 17.804], [7.363, 8.388, 19.044], [9.166, 0.963, 23.165], [3.91, 3.361, 21.156], [5.624, 5.803, 17.757], [0.418, 5.889, 21.352], [2.167, 0.962, 23.166], [3.998, 4.439, 17.525], [5.664, 3.404, 23.11], [2.207, 7.218, 19.337], [3.909, 8.348, 19.103], [2.169, 6.212, 23.166], [3.917, 2.11, 22.74], [9.163, 3.404, 23.111], [3.916, 5.888, 21.352], [5.664, 8.654, 23.113], [9.166, 4.775, 21.639], [5.737, 4.498, 19.472], [7.417, 2.111, 22.738], [3.916, 11.137, 21.352], [7.449, 1.752, 17.457], [3.9, 7.02, 17.474], [5.666, 10.025, 21.641], [3.887, 3.059, 18.982], [7.412, 3.364, 21.154], [7.456, 4.4, 17.457], [9.134, 10.975, 17.961], [9.167, 6.213, 23.165], [0.257, 1.666, 17.369], [7.417, 5.89, 21.349], [3.865, 9.733, 17.688], [10.24, 1.876, 14.964], [7.112, 3.038, 12.455], [4.272, 4.672, 15.031], [5.327, 0.317, 15.741], [7.167, 3.056, 16.045], [3.742, 1.572, 15.363], [3.917, 8.698, 15.522], [7.241, 6.832, 15.294], [10.04, 6.857, 13.309], [9.173, 1.973, 19.339], [6.525, 9.554, 14.631], [2.306, 10.632, 15.639], [0.965, 9.996, 14.192], [5.592, 2.902, 14.83]]}, "run_times": ["melt and quench of 2 cells with the learned potential PET-MAD, 64 runs (158 atoms): 2,712 to 5,168 s each on 4 vCPUs (AMD EPYC, Intel Xeon).", "r²SCAN relaxation, 124 runs (158 atoms): 103 to 993 s each on 16 vCPUs (AMD EPYC, Intel Xeon).", "HSE06 single point, 3 runs (158 atoms): 887 to 1,082 s each on 16 vCPUs (Intel Xeon)."]}